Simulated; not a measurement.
{"formula": "LiBC2O4F2·2H2O", "space_group": "P2_1/c", "property": "spin–orbit splittings at the band edges", "method": {"name": "r²SCAN with spin–orbit coupling", "program": "dft", "known_error": "In our tests on 11 semiconductors with no atom heavier than tellurium, r²SCAN's split-off energies were typically 5% under the measured ones (in Carrier and Wei, arXiv:cond-mat/0403409), while its gaps are usually too narrow, and its spin splittings have had only one test against measurement (Sakano et al., arXiv:1205.3005)."}, "notes": ["The bands, and so the gap, were made self-consistent with spin–orbit coupling, with no atom moved.", "The crystal has an inversion, which with time reversal keeps every level twofold, so no band's spins are split.", "Coordinates of k are in the reciprocal axes of the conventional cell.", "The remaining notes are on the crystal's structure and ground state.", "The gap in r²SCAN+rVV10 is typically 20 to 30% too narrow, by our tests."], "values": {"r²SCAN_gap_without_the_coupling_eV": 3.77, "r²SCAN_gap_with_the_coupling_eV": 3.77, "valence_top_at": "zone-boundary point k = (0.5, 0, 0)", "conduction_bottom_at": "zone-boundary point k = (0.5, 0, 0)", "valence_spin_splitting_meV": 0, "valence_spin_splitting_coefficient_α_eV_Å": 0, "conduction_spin_splitting_meV": 0, "conduction_spin_splitting_coefficient_α_eV_Å": 0}, "structure": {"cell": {"a": 9.473, "b": 12.531, "c": 5.291, "beta": 106.06}, "sites": [["Li", "4e", 0.2028, 0.2488, 0.472], ["H", "4e", 0.0993, 0.0932, 0.184], ["H", "4e", 0.2649, 0.0725, 0.2174], ["H", "4e", 0.3396, 0.0951, 0.7714], ["H", "4e", 0.4406, 0.1945, 0.8485], ["B", "4e", 0.3326, 0.6181, 0.9694], ["C", "4e", 0.0904, 0.6576, 0.9351], ["C", "4e", 0.1475, 0.5778, 0.1614], ["O", "4e", 0.0335, 0.1923, 0.6344], ["O", "4e", 0.079, 0.5434, 0.3055], ["O", "4e", 0.1969, 0.679, 0.8303], ["O", "4e", 0.1944, 0.1285, 0.2152], ["O", "4e", 0.2828, 0.5522, 0.1671], ["O", "4e", 0.3392, 0.1719, 0.7933], ["F", "4e", 0.3772, 0.5537, 0.7948], ["F", "4e", 0.4424, 0.686, 0.0995]], "relaxed_in": "r²SCAN+rVV10", "starting_structure": "a calculated one from the Materials Project"}, "ground_state": {"method": "r²SCAN+rVV10", "program": "dft", "energy_above_hull_meV_per_atom": 56, "magnetic_order": "none"}, "notes_on_the_results": {"notes": ["Without the coupling, neither edge is a threefold level that lies clear of the other bands, so no split-off energy is given."]}, "run_times": {"this_property": ["r²SCAN single point, 2 runs (64 atoms): 8 s (16 k-points) and 17 s (60 k-points) on 16 vCPUs (AMD EPYC).", "r²SCAN single point with band energies, 3 runs (64 atoms, 16 k-points): from 14 s (bands at 10 k-points) to 28 s (bands at 75 k-points) on 16 vCPUs (AMD EPYC), summing to 60 s.", "r²SCAN+SOC single point with band energies (64 atoms, 16 k-points, with a search for the band edges over many further k-points): 30 s on 16 vCPUs (AMD EPYC).", "Together these used 31 vCPU-minutes."]}}